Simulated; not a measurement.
{"formula": "LiScAgIn", "space_group": "F-43m", "property": "relaxed structure and formation energy", "method": {"name": "r²SCAN", "program": "dft", "known_error": "On alloys and other crystals with few anions or none in our tests, it missed measured formation enthalpies by 0.05 eV per atom and volumes by 1.5% on average. Its competing phases and elements may have used any of our builds. Put on one zero, their energies agreed within 0.13 meV per atom in nine of ten, but about one magnetic run in fifty ended in another state."}, "notes": ["A learned potential took the relaxation's first steps, and DFT finished it. No distortion of lower symmetry was looked for, except any that an order of spins or orbitals brings, so the crystal may be unstable against one.", "The hull is built from a list of measured and predicted phases of these elements, in the same method. Most of those were relaxed by a learned potential and then loosely by DFT, which in a few left the potential's cell as it was.", "In our tests the cohesive energies of 22 transition metals missed by 0.4 eV per atom on average, and a compound carries its elements' errors in proportion.", "Our list of phases has no other structure of this formula, so none was compared."], "caution": "Some of these results are doubtful; see the notes after them.", "values": {"formation_energy_eV_per_atom": -0.406, "energy_above_hull_meV_per_atom": 0, "cohesive_energy_eV_per_atom": 3.12, "band_gap_eV": 0.0, "states_at_fermi_level_per_eV_per_atom": 0.15, "unenhanced_sommerfeld_coefficient_mJ_per_K2_per_mol_of_atoms": 0.35, "density_g_per_cm3": 6.22, "volume_Å3_per_atom": 18.32, "magnetic_order": "none", "dimensions_of_bonding": 3, "is_polar": false, "nearest_neighbours_Å": {"Li–In": 2.88, "Li–Sc": 2.88, "Sc–Ag": 2.88}, "neighbours": {"Li": "4 Sc at 2.88 Å, 4 In at 2.88 Å and 6 Ag at 3.32 Å", "Sc": "4 Li at 2.88 Å, 4 Ag at 2.88 Å and 6 In at 3.32 Å", "Ag": "4 Sc at 2.88 Å, 4 In at 2.88 Å and 6 Li at 3.32 Å", "In": "4 Li at 2.88 Å, 4 Ag at 2.88 Å and 6 Sc at 3.32 Å"}, "lowest_mixture_of_other_formulas": [{"formula": "ScAg2", "space_group": "I4/mmm", "share_of_atoms": 0.375, "formation_energy_eV_per_atom": -0.292, "structure_is_from": "the Materials Project"}, {"formula": "Li2In", "space_group": "Cmcm", "share_of_atoms": 0.375, "formation_energy_eV_per_atom": -0.356, "structure_is_from": "the Materials Project"}, {"formula": "ScIn", "space_group": "P4/mmm", "share_of_atoms": 0.25, "formation_energy_eV_per_atom": -0.556, "structure_is_from": "the Materials Project"}], "energy_above_that_mixture_meV_per_atom": -25}, "structure": {"cell": {"a": 6.643}, "sites": [["Li", "4a", 0, 0, 0], ["Sc", "4c", 0.25, 0.25, 0.25], ["Ag", "4b", 0.5, 0.5, 0.5], ["In", "4d", 0.75, 0.75, 0.75]], "relaxed_in": "r²SCAN", "before_relaxation": {"source": "a calculated one from the Open Quantum Materials Database", "space_group": "F-43m", "cell": {"a": 6.68}, "sites": [["Li", "4a", 0, 0, 0], ["Sc", "4c", 0.25, 0.25, 0.25], ["Ag", "4b", 0.5, 0.5, 0.5], ["In", "4d", 0.75, 0.75, 0.75]]}}, "notes_on_the_results": {"notes": ["The states at the Fermi level are averaged over about 0.1 eV. Its bands overlap so little that this average may be what gives it most of them, so they and the Sommerfeld coefficient are only rough.", "The formation energy is relative to bcc Li, hcp Sc (ferromagnetic in r²SCAN, unlike the real metal; the moments lower that metal by about 40 meV per Sc atom), fcc Ag and tetragonal In.", "The relaxed crystal is itself among the listed phases, one from OQMD.", "No lower state came from starting with parallel spins.", "It has no gap, as the valence and conduction bands overlap, by at least 0.10 eV.", "Its bands, in r²SCAN, touch or overlap only slightly, and that functional can close a real gap."]}, "run_times": {"relaxation_and_ground_state": ["The learned potential PET-MAD, first guess at the structure, which DFT may not use (4 atoms): 14 s on 4 vCPUs (AMD EPYC).", "r²SCAN single point, 4 runs (4 atoms): from 4 s to 8 s (both of those: 432 k-points, spin-polarised, light settings) on 4 vCPUs (Intel Xeon), summing to 24 s.", "r²SCAN relaxation, 2 runs (4 atoms): 8 s (8×8×8 k-mesh, 4 steps) and 20 s (14×14×14 k-mesh, 5 steps) on 4 vCPUs (Intel Xeon).", "r²SCAN single point with band energies, 3 runs (4 atoms, 9×9×9 k-mesh): from 5 s (bands at 108 k-points) to 14 s (bands at 333 k-points) on 4 vCPUs (Intel Xeon), summing to 25 s.", "Together these used 6.1 vCPU-minutes."]}}